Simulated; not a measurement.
{"formula": "FePt5As", "space_group": "P4/mmm", "property": "plasma frequency and Fermi velocity", "method": {"name": "r²SCAN", "program": "The DFT code and BoltzTraP2 26.3.1", "known_error": "In our tests on 28 metals, its plasma frequencies missed the measured ones by 13% in the median and were mostly too high, most of all in the magnets Fe and FeSn, at 1.7 and 2.6 times the measured."}, "notes": ["BoltzTraP2 interpolated the bands from 2856 irreducible k-points. The sums over the Fermi surface are at 300 K, without spin–orbit coupling, averaged over magnetic domains. The plasma frequency is Drude's, unscreened. All electrons are taken to have one mean free path λ, which isn't calculated. Correlations that make electrons heavier are left out.", "These are the figures of the magnetic order that is given, and can change much with that order.", "The remaining notes are on the crystal's structure and ground state.", "r²SCAN puts the magnetic metals Cr, Fe and Co too low in energy beside many of their compounds, so one that has been made can seem unstable, most of all where that element is among its competing phases.", "r²SCAN can give a metal moments that are too large, or that the real one lacks, and can choose the wrong order."], "values": {"plasma_frequency_eV": 2.41, "rms_fermi_velocity_1e5_m_per_s": 4.01, "resistivity_times_mean_free_path_1e-16_ohm_m2": 37.8, "lowest_plasma_frequency_eV": 2.22, "highest_plasma_frequency_eV": 2.76, "resistivity_times_mean_free_path_along_best_axis_1e-16_ohm_m2": 32.3, "resistivity_times_mean_free_path_along_worst_axis_1e-16_ohm_m2": 41.3}, "structure": {"cell": {"a": 3.933, "c": 7.073}, "sites": [["Fe", "1a", 0, 0, 0], ["Pt", "1c", 0.5, 0.5, 0], ["Pt", "4i", 0, 0.5, 0.2728], ["As", "1d", 0.5, 0.5, 0.5]], "relaxed_in": "r²SCAN", "starting_structure": "a calculated one, made by putting other elements into a structure from the Materials Project or the Crystallography Open Database and relaxing it with the learned potential PET-OMat"}, "ground_state": {"method": "r²SCAN", "program": "dft", "energy_above_hull_meV_per_atom": 18, "magnetic_order": "antiferromagnetic"}, "notes_on_the_results": {"notes": ["The plasma frequency is 2.22 eV in the ab plane and 2.76 along c, with a root mean square of 2.41. On their own k-mesh, these sums have 0.22 states per eV and atom at the Fermi level.", "The resistivity times λ is 41.3 × 10⁻¹⁶ Ω m² in the ab plane and 32.3 along c, with a harmonic mean of 37.8."]}, "run_times": {"this_property": ["r²SCAN single point with band energies, 17 runs (14 atoms, 400 k-points, spin-polarised): from 34 s (bands at 75 k-points) to 83 s (bands at 320 k-points) on 16 vCPUs (AMD EPYC), summing to 17 min.", "BoltzTraP2, band interpolation and Boltzmann transport, 5 runs (14 atoms, 16 bands): from 4 s (75 irreducible k-points) to 56 s (2,856 irreducible k-points) on 4 vCPUs (AMD EPYC), summing to 84 s.", "Together these used 4.5 vCPU-hours."]}}